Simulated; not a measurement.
{"series": "A molecule breaks one of its bonds on a bare surface (the etchant: CHF₃)", "what_changes": "the surface and its site", "about": "These values are gathered from the members' own records, and the series may have further members that aren't given here. A pair of members is compared in the methods that have both. The methods disagree on it if two put it in opposite orders, each by more than any stated margin, and it's otherwise too close to tell if one is within that margin. Signs are counted likewise. A percentage is null where the mean size is within the margin. Agreement between methods doesn't show that they're right.", "quantities": [{"quantity": "the barrier from the lowest earlier minimum on the surface to the saddle, in eV"}, {"quantity": "the largest rise on the whole way from the reactants to the products, any desorption included, in eV"}, {"quantity": "the saddle's energy from the gas, in eV"}, {"quantity": "the adsorption energy, in eV", "methods_and_checks": [{"for": ["a free monolayer of MoS₂, with one top S in 16 missing", "bare 4H-SiC(11-20)", "bare GaP(110)", "bare Ge(100), with buckled dimers (p(2×2))", "bare InP(110)", "bare NiO(100)", "bare Si(100), with buckled dimers (p(2×2))", "bare Si(111), with adatoms and rest atoms (2×2)", "bare amorphous HfO₂", "bare amorphous InGaZnO₄", "bare anatase TiO₂(001)", "bare anatase TiO₂(101)", "bare monoclinic HfO₂(-111)", "bare monoclinic HfO₂(001)", "bare monoclinic WO₃(001)", "bare monoclinic ZrO₂(-111)", "bare monoclinic ZrO₂(001)", "bare rutile TiO₂(110)", "bare tetragonal SrTiO₃(001), TiO₂-ended", "bare zinc-blende ZnS(110)", "bare α-Al₂O₃(0001)"], "about": "Plane-wave PAW DFT on slabs in the DFT code, with no zero-point terms. A learned potential proposed the structures, r²SCAN+rVV10 converged them, and any other method is a single point on those. This sort of step hasn't been checked against measurements. Where 17 saddles from the same search were set against experiments, mostly for small molecules on silicon and metals, r²SCAN+rVV10's energy from the gas was off by 0.38 eV on average (70% of their mean size), and too low in 16. RPBE has no dispersion term, so can put a state that dispersion binds, as it does a large adsorbed molecule, far too high. The methods' agreement is therefore also counted without it."}, {"for": ["bare Ag(111)", "bare Au(111)", "bare C54-TiSi₂(001)", "bare Cu(100)", "bare Cu(110)", "bare Cu(111)", "bare Ir(111)", "bare IrO₂(110)", "bare Mo(110)", "bare Nb(110)", "bare NiAl(110)", "bare NiSi(010), in the setting Pnma, whose b is the shortest axis", "bare Pt(111)", "bare Re(0001)", "bare Rh(111)", "bare Ru(0001)", "bare Ru(10-10)", "bare RuAl(110)", "bare Ta(110)", "bare TiC(100)", "bare TiN(100)", "bare TiN(111), ending in Ti", "bare WC(0001), ending in W", "bare ZrN(100)", "bare tetragonal W₂N(001), of the β-Mo₂N type", "bare β-Mo₂N(001)", "bare θ-TaN(0001), ending in Ta"], "about": "Plane-wave PAW DFT on slabs in the DFT code, with no zero-point terms. A learned potential proposed the structures, r²SCAN+rVV10 converged them, and any other method is a single point on those. This sort of step hasn't been checked against measurements. Where 17 saddles from the same search were set against experiments, mostly for small molecules on silicon and metals, r²SCAN+rVV10's energy from the gas was off by 0.38 eV on average (70% of their mean size), and too low in 16. In a related check of 14 measured bonds of H, O, Cl and I atoms to metals, r²SCAN+rVV10 overbound by a mean 12% (28% in the four with a halogen), where RPBE erred by 5%. RPBE has no dispersion term, so can put a state that dispersion binds, as it does a large adsorbed molecule, far too high. The methods' agreement is therefore also counted without it."}, {"for": ["bare Co(0001)", "bare Ni(111)", "bare Pd(111)", "bare RuO₂(110)", "bare Ti(0001)"], "about": "Plane-wave PAW DFT on slabs in the DFT code, with no zero-point terms. A learned potential proposed the structures, r²SCAN+rVV10 converged them, and any other method is a single point on those. This sort of step hasn't been checked against measurements. Where 17 saddles from the same search were set against experiments, mostly for small molecules on silicon and metals, r²SCAN+rVV10's energy from the gas was off by 0.38 eV on average (70% of their mean size), and too low in 16. In a related check of 14 measured bonds of H, O, Cl and I atoms to metals, r²SCAN+rVV10 overbound by a mean 12% (28% in the four with a halogen), where RPBE erred by 5%. The methods' agreement is therefore also counted without them."}], "members": [{"member": "a free monolayer of MoS₂, with one top S in 16 missing", "r²SCAN+rVV10": -0.23, "HSE06-D3(BJ)": -0.23, "rev-vdW-DF2": -0.19, "RPBE": 0.12}, {"member": "bare 4H-SiC(11-20)", "note": "Its own record lists a doubt. At its highest saddle the molecule is also losing an H, so that isn't the saddle of the named bond's plain splitting.", "r²SCAN+rVV10": -0.46, "HSE06-D3(BJ)": -0.4, "RPBE": 0.16, "ωB97M-V": -0.5}, {"member": "bare Ag(111)", "r²SCAN+rVV10": -0.23, "rev-vdW-DF2": -0.13, "RPBE": 0.16}, {"member": "bare Au(111)", "note": "Its own record lists a doubt.", "r²SCAN+rVV10": -0.22, "rev-vdW-DF2": -0.14, "RPBE": 0.13}, {"member": "bare C54-TiSi₂(001)", "note": "Its own record lists a doubt.", "r²SCAN+rVV10": -0.49, "rev-vdW-DF2": -0.39, "RPBE": 0.04}, {"member": "bare Co(0001)", "r²SCAN+rVV10": -0.24, "rev-vdW-DF2": -0.15, "RPBE": 0.16}, {"member": "bare Cu(100)", "r²SCAN+rVV10": -0.24, "rev-vdW-DF2": -0.13, "RPBE": 0.2}, {"member": "bare Cu(110)", "r²SCAN+rVV10": -0.27, "rev-vdW-DF2": -0.13, "RPBE": 0.23}, {"member": "bare Cu(111)", "r²SCAN+rVV10": -0.22, "rev-vdW-DF2": -0.13, "RPBE": 0.15}, {"member": "bare GaP(110)", "r²SCAN+rVV10": -0.33, "HSE06-D3(BJ)": -0.28, "rev-vdW-DF2": -0.23, "RPBE": 0.12, "ωB97M-V": -0.34}, {"member": "bare Ge(100), with buckled dimers (p(2×2))", "note": "Its own record lists a doubt.", "r²SCAN+rVV10": -0.26, "HSE06-D3(BJ)": -0.22, "rev-vdW-DF2": -0.18, "RPBE": 0.18}, {"member": "bare InP(110)", "r²SCAN+rVV10": -0.36, "HSE06-D3(BJ)": -0.32, "rev-vdW-DF2": -0.26, "RPBE": 0.07, "ωB97M-V": -0.37}, {"member": "bare Ir(111)", "note": "Its own record lists a doubt.", "r²SCAN+rVV10": -0.28, "rev-vdW-DF2": -0.16, "RPBE": 0.19}, {"member": "bare IrO₂(110)", "note": "Its own record lists a doubt.", "r²SCAN+rVV10": -0.98, "rev-vdW-DF2": -0.6, "RPBE": 0.2}, {"member": "bare Mo(110)", "r²SCAN+rVV10": -0.26, "rev-vdW-DF2": -0.15, "RPBE": 0.23}, {"member": "bare Nb(110)", "note": "Its own record lists a doubt.", "r²SCAN+rVV10": -0.21, "rev-vdW-DF2": -0.12, "RPBE": 0.19}, {"member": "bare Ni(111)", "r²SCAN+rVV10": -0.25, "rev-vdW-DF2": -0.13, "RPBE": 0.23}, {"member": "bare NiAl(110)", "note": "Its own record lists a doubt.", "r²SCAN+rVV10": -0.19, "rev-vdW-DF2": -0.16, "RPBE": 0.07}, {"member": "bare NiO(100)", "note": "Its own record lists a doubt. One of its states has partly filled levels, and so no true spin state.", "r²SCAN+rVV10": -0.44, "HSE06-D3(BJ)": -0.28, "rev-vdW-DF2": -0.23, "RPBE": 0.29}, {"member": "bare NiSi(010), in the setting Pnma, whose b is the shortest axis", "note": "Its own record lists a doubt.", "r²SCAN+rVV10": -0.26, "rev-vdW-DF2": -0.17, "RPBE": 0.16}, {"member": "bare Pd(111)", "note": "Its own record lists a doubt.", "r²SCAN+rVV10": -0.32, "rev-vdW-DF2": -0.17, "RPBE": 0.22}, {"member": "bare Pt(111)", "note": "Its own record lists a doubt.", "r²SCAN+rVV10": -0.3, "rev-vdW-DF2": -0.18, "RPBE": 0.19}, {"member": "bare Re(0001)", "note": "Its own record lists a doubt. ", "r²SCAN+rVV10": -0.27, "rev-vdW-DF2": -0.15, "RPBE": 0.2}, {"member": "bare Rh(111)", "note": "Its own record lists a doubt. ", "r²SCAN+rVV10": -0.3, "rev-vdW-DF2": -0.16, "RPBE": 0.23}, {"member": "bare Ru(0001)", "note": "Its own record lists a doubt. ", "r²SCAN+rVV10": -0.28, "rev-vdW-DF2": -0.14, "RPBE": 0.23}, {"member": "bare Ru(10-10)", "note": "Its own record lists a doubt.", "r²SCAN+rVV10": -0.41, "rev-vdW-DF2": -0.23, "RPBE": 0.24}, {"member": "bare RuAl(110)", "note": "Its own record lists a doubt. ", "r²SCAN+rVV10": -0.28, "rev-vdW-DF2": -0.17, "RPBE": 0.17}, {"member": "bare RuO₂(110)", "note": "Its own record lists a doubt.", "r²SCAN+rVV10": -0.8, "rev-vdW-DF2": -0.59, "RPBE": 0.18}, {"member": "bare Si(100), with buckled dimers (p(2×2))", "note": "Its own record lists a doubt.", "r²SCAN+rVV10": -0.26, "HSE06-D3(BJ)": -0.24, "rev-vdW-DF2": -0.23, "RPBE": 0.09}, {"member": "bare Si(111), with adatoms and rest atoms (2×2)", "note": "Its own record lists a doubt.", "r²SCAN+rVV10": -0.28, "HSE06-D3(BJ)": -0.26, "rev-vdW-DF2": -0.25, "RPBE": 0.07}, {"member": "bare Ta(110)", "r²SCAN+rVV10": -0.21, "rev-vdW-DF2": -0.11, "RPBE": 0.21}, {"member": "bare Ti(0001)", "note": "Its own record lists a doubt.", "r²SCAN+rVV10": -0.19, "rev-vdW-DF2": -0.17, "RPBE": 0.12}, {"member": "bare TiC(100)", "r²SCAN+rVV10": -0.36, "rev-vdW-DF2": -0.25, "RPBE": 0.2}, {"member": "bare TiN(100)", "note": "Its own record lists a doubt.", "r²SCAN+rVV10": -0.43, "rev-vdW-DF2": -0.28, "RPBE": 0.22}, {"member": "bare TiN(111), ending in Ti", "note": "Its own record lists a doubt.", "r²SCAN+rVV10": -0.26, "rev-vdW-DF2": -0.17, "RPBE": 0.18}, {"member": "bare WC(0001), ending in W", "r²SCAN+rVV10": -0.27, "rev-vdW-DF2": -0.16, "RPBE": 0.23}, {"member": "bare ZrN(100)", "note": "Its own record lists a doubt.", "r²SCAN+rVV10": -0.49, "rev-vdW-DF2": -0.34, "RPBE": 0.17}, {"member": "bare amorphous HfO₂", "note": "Its own record lists a doubt. At its highest saddle the molecule is also losing an H, so that isn't the saddle of the named bond's plain splitting.", "r²SCAN+rVV10": -0.88, "HSE06-D3(BJ)": -0.76, "rev-vdW-DF2": -0.7, "RPBE": -0.16, "ωB97M-V": -0.89}, {"member": "bare amorphous InGaZnO₄", "note": "Its own record lists a doubt.", "r²SCAN+rVV10": -0.75, "HSE06-D3(BJ)": -0.62, "rev-vdW-DF2": -0.54, "RPBE": -0.03, "ωB97M-V": -0.74}, {"member": "bare anatase TiO₂(001)", "note": "Its own record lists a doubt. Its path starts after some of the surface's atoms have changed their bonds, whose barrier wasn't calculated. At its highest saddle the molecule is also losing an H, so that isn't the saddle of the named bond's plain splitting.", "r²SCAN+rVV10": -0.59, "HSE06-D3(BJ)": -0.56, "rev-vdW-DF2": -0.38, "RPBE": 0.09, "ωB97M-V": -0.62}, {"member": "bare anatase TiO₂(101)", "r²SCAN+rVV10": -0.52, "HSE06-D3(BJ)": -0.44, "rev-vdW-DF2": -0.37, "RPBE": 0.13, "ωB97M-V": -0.51}, {"member": "bare monoclinic HfO₂(-111)", "note": "Its own record lists a doubt. At its highest saddle the molecule is also losing an H, so that isn't the saddle of the named bond's plain splitting. ", "r²SCAN+rVV10": -0.76, "HSE06-D3(BJ)": -0.6, "rev-vdW-DF2": -0.55, "RPBE": 0.12, "ωB97M-V": -0.76}, {"member": "bare monoclinic HfO₂(001)", "note": "At its highest saddle the molecule is also losing an H, so that isn't the saddle of the named bond's plain splitting.", "r²SCAN+rVV10": -0.69, "HSE06-D3(BJ)": -0.51, "rev-vdW-DF2": -0.46, "RPBE": 0.14, "ωB97M-V": -0.67}, {"member": "bare monoclinic WO₃(001)", "note": "Its own record lists a doubt.", "r²SCAN+rVV10": -0.55, "HSE06-D3(BJ)": -0.38, "rev-vdW-DF2": -0.38, "RPBE": 0.22, "ωB97M-V": -0.52}, {"member": "bare monoclinic ZrO₂(-111)", "r²SCAN+rVV10": -0.73, "HSE06-D3(BJ)": -0.59, "rev-vdW-DF2": -0.54, "RPBE": 0.11, "ωB97M-V": -0.74}, {"member": "bare monoclinic ZrO₂(001)", "note": "Its own record lists a doubt. At its highest saddle the molecule is also losing an H, so that isn't the saddle of the named bond's plain splitting.", "r²SCAN+rVV10": -0.65, "HSE06-D3(BJ)": -0.5, "rev-vdW-DF2": -0.45, "RPBE": 0.14, "ωB97M-V": -0.64}, {"member": "bare rutile TiO₂(110)", "note": "Its own record lists a doubt.", "r²SCAN+rVV10": -0.67, "HSE06-D3(BJ)": -0.51, "rev-vdW-DF2": -0.47, "RPBE": 0.21, "ωB97M-V": -0.66}, {"member": "bare tetragonal SrTiO₃(001), TiO₂-ended", "note": "Its own record lists a doubt.", "r²SCAN+rVV10": -0.64, "HSE06-D3(BJ)": -0.56, "rev-vdW-DF2": -0.46, "RPBE": 0.1, "ωB97M-V": -0.65}, {"member": "bare tetragonal W₂N(001), of the β-Mo₂N type", "note": "Its own record lists a doubt.", "r²SCAN+rVV10": -0.43, "rev-vdW-DF2": -0.26, "RPBE": 0.23}, {"member": "bare zinc-blende ZnS(110)", "HSE06-D3(BJ)": -0.29, "rev-vdW-DF2": -0.24, "RPBE": 0.14}, {"member": "bare α-Al₂O₃(0001)", "note": "Its own record lists a doubt. At its highest saddle the molecule is also losing an H, so that isn't the saddle of the named bond's plain splitting.", "r²SCAN+rVV10": -0.84, "HSE06-D3(BJ)": -0.73, "rev-vdW-DF2": -0.68, "RPBE": -0.18, "ωB97M-V": -0.81}, {"member": "bare β-Mo₂N(001)", "note": "Its own record lists a doubt.", "r²SCAN+rVV10": -0.42, "rev-vdW-DF2": -0.23, "RPBE": 0.3}, {"member": "bare θ-TaN(0001), ending in Ta", "note": "Its own record lists a doubt.", "r²SCAN+rVV10": -0.25, "rev-vdW-DF2": -0.12, "RPBE": 0.27}]}, {"quantity": "the reaction energy, in eV", "methods_and_checks": [{"for": ["a free monolayer of MoS₂, with one top S in 16 missing", "bare 4H-SiC(11-20)", "bare GaP(110)", "bare Ge(100), with buckled dimers (p(2×2))", "bare InP(110)", "bare NiO(100)", "bare Si(100), with buckled dimers (p(2×2))", "bare Si(111), with adatoms and rest atoms (2×2)", "bare amorphous HfO₂", "bare amorphous InGaZnO₄", "bare anatase TiO₂(001)", "bare anatase TiO₂(101)", "bare monoclinic HfO₂(-111)", "bare monoclinic HfO₂(001)", "bare monoclinic WO₃(001)", "bare monoclinic ZrO₂(-111)", "bare monoclinic ZrO₂(001)", "bare rutile TiO₂(110)", "bare tetragonal SrTiO₃(001), SrO-ended", "bare tetragonal SrTiO₃(001), TiO₂-ended", "bare zinc-blende ZnS(110)", "bare α-Al₂O₃(0001)"], "about": "Plane-wave PAW DFT on slabs in the DFT code, with no zero-point terms. A learned potential proposed the structures, r²SCAN+rVV10 converged them, and any other method is a single point on those. This sort of step hasn't been checked against measurements. Where 17 saddles from the same search were set against experiments, mostly for small molecules on silicon and metals, r²SCAN+rVV10's energy from the gas was off by 0.38 eV on average (70% of their mean size), and too low in 16. RPBE has no dispersion term, so can put a state that dispersion binds, as it does a large adsorbed molecule, far too high. The methods' agreement is therefore also counted without it. A member's note names its product. In a plain one just one of the gas's bonds has parted, no halogen has taken the site of one of the surface's anions, and no two of those have bonded. A product that has reacted further can lie far lower, and so doesn't compare with plain ones."}, {"for": ["bare Ag(111)", "bare Au(111)", "bare C54-TiSi₂(001)", "bare Cu(100)", "bare Cu(110)", "bare Cu(111)", "bare Ir(111)", "bare IrO₂(110)", "bare Mo(110)", "bare Nb(110)", "bare NiAl(110)", "bare NiSi(010), in the setting Pnma, whose b is the shortest axis", "bare Pt(111)", "bare Re(0001)", "bare Rh(111)", "bare Ru(0001)", "bare Ru(10-10)", "bare RuAl(110)", "bare Ta(110)", "bare TiC(100)", "bare TiN(100)", "bare TiN(111), ending in Ti", "bare WC(0001), ending in W", "bare ZrN(100)", "bare tetragonal W₂N(001), of the β-Mo₂N type", "bare β-Mo₂N(001)", "bare θ-TaN(0001), ending in Ta"], "about": "Plane-wave PAW DFT on slabs in the DFT code, with no zero-point terms. A learned potential proposed the structures, r²SCAN+rVV10 converged them, and any other method is a single point on those. This sort of step hasn't been checked against measurements. Where 17 saddles from the same search were set against experiments, mostly for small molecules on silicon and metals, r²SCAN+rVV10's energy from the gas was off by 0.38 eV on average (70% of their mean size), and too low in 16. In a related check of 14 measured bonds of H, O, Cl and I atoms to metals, r²SCAN+rVV10 overbound by a mean 12% (28% in the four with a halogen), where RPBE erred by 5%. RPBE has no dispersion term, so can put a state that dispersion binds, as it does a large adsorbed molecule, far too high. The methods' agreement is therefore also counted without it. A member's note names its product. In a plain one just one of the gas's bonds has parted, no halogen has taken the site of one of the surface's anions, and no two of those have bonded. A product that has reacted further can lie far lower, and so doesn't compare with plain ones."}, {"for": ["bare Co(0001)", "bare Ni(111)", "bare Pd(111)", "bare RuO₂(110)", "bare Ti(0001)"], "about": "Plane-wave PAW DFT on slabs in the DFT code, with no zero-point terms. A learned potential proposed the structures, r²SCAN+rVV10 converged them, and any other method is a single point on those. This sort of step hasn't been checked against measurements. Where 17 saddles from the same search were set against experiments, mostly for small molecules on silicon and metals, r²SCAN+rVV10's energy from the gas was off by 0.38 eV on average (70% of their mean size), and too low in 16. In a related check of 14 measured bonds of H, O, Cl and I atoms to metals, r²SCAN+rVV10 overbound by a mean 12% (28% in the four with a halogen), where RPBE erred by 5%. The methods' agreement is therefore also counted without them. A member's note names its product. In a plain one just one of the gas's bonds has parted, no halogen has taken the site of one of the surface's anions, and no two of those have bonded. A product that has reacted further can lie far lower, and so doesn't compare with plain ones."}], "members": [{"member": "a free monolayer of MoS₂, with one top S in 16 missing", "note": "Its path ends as CHF₂ (on 1 S) + F (on 2 Mo). It's to the lowest product found, which is at another bond or site than the path. The path's own is +0.91 eV in r²SCAN+rVV10. The lowest product found with no other bond of the gas parted is another form of CHF₂ (on 1 S) + F (on 2 Mo).", "r²SCAN+rVV10": 0.71, "HSE06-D3(BJ)": 0.83, "rev-vdW-DF2": 0.82, "RPBE": 1.72}, {"member": "bare 4H-SiC(11-20)", "note": "Its own record lists a doubt. At its highest saddle the molecule is also losing an H, so that isn't the saddle of the named bond's plain splitting. Its path ends as CF₂ (on 1 C and 1 Si) + F (on 1 Si) + H (on 1 C). It's to the lowest product found, which is at another bond or site than the path. The path's own is -3.22 eV in r²SCAN+rVV10. The lowest product found with no other bond of the gas parted is CHF₂ (on 1 C and 1 Si) + F (on 1 Si). At another site the product's fragments didn't hold, but parted further as DFT relaxed them, for a reaction energy of -4.83 eV in r²SCAN+rVV10.", "r²SCAN+rVV10": -3.78, "HSE06-D3(BJ)": -3.62, "rev-vdW-DF2": -3.56, "RPBE": -2.7, "ωB97M-V": -3.84}, {"member": "bare Ag(111)", "note": "Its path ends as CHF₂ (on 1 Ag) + F (on 3 Ag). It's to the lowest product found, which is at another bond or site than the path. The path's own is +0.66 eV in r²SCAN+rVV10. The lowest product found with no other bond of the gas parted is another form of CHF₂ (on 1 Ag) + F (on 3 Ag).", "r²SCAN+rVV10": 0.59, "rev-vdW-DF2": 0.86, "RPBE": 1.49}, {"member": "bare Au(111)", "note": "Its own record lists a doubt. Its path ends as CHF₂ (on 1 Au) + F (on 2 Au). It's to the lowest product found, which is at another bond or site than the path. The lowest product found with no other bond of the gas parted is another form of CHF₂ (on 1 Au) + F (on 2 Au).", "r²SCAN+rVV10": 1.01, "rev-vdW-DF2": 1.26, "RPBE": 2.03}, {"member": "bare C54-TiSi₂(001)", "note": "Its own record lists a doubt. Its path ends as CHF₂ (on 1 Si and 1 Ti) + F (on 1 Ti). It's to the lowest product found, which is at another bond or site than the path. The lowest product found with no other bond of the gas parted is another form of CHF₂ (on 1 Si and 1 Ti) + F (on 1 Ti).", "r²SCAN+rVV10": -2.79, "rev-vdW-DF2": -2.63, "RPBE": -1.9}, {"member": "bare Co(0001)", "note": "Its path ends as CHF₂ (on 2 Co) + F (on 3 Co).", "r²SCAN+rVV10": -0.74, "RPBE": 0.55}, {"member": "bare Cu(100)", "note": "Its path ends as CHF₂ (on 1 Cu) + F (on 3 Cu). It's to the lowest product found, which is at another bond or site than the path. The path's own is -0.30 eV in r²SCAN+rVV10. The lowest product found with no other bond of the gas parted is CHF₂ (on 2 Cu) + F (on 2 Cu).", "r²SCAN+rVV10": -0.38, "rev-vdW-DF2": 0.06, "RPBE": 0.8}, {"member": "bare Cu(110)", "note": "Its path ends as CHF₂ (on 2 Cu) + F (on 2 Cu).", "r²SCAN+rVV10": -0.67, "rev-vdW-DF2": -0.26, "RPBE": 0.37}, {"member": "bare Cu(111)", "note": "Its path ends as CHF₂ (on 1 Cu) + F (on 3 Cu). It's to the lowest product found, which is at another bond or site than the path. The path's own is +0.05 eV in r²SCAN+rVV10. The lowest product found with no other bond of the gas parted is another form of CHF₂ (on 1 Cu) + F (on 3 Cu).", "r²SCAN+rVV10": -0.01, "rev-vdW-DF2": 0.38, "RPBE": 1.16}, {"member": "bare GaP(110)", "note": "Its path ends as CHF₂ (on 1 P) + F (on 1 Ga). It's to the lowest product found, which is at another bond or site than the path. The path's own is -1.00 eV in r²SCAN+rVV10. The lowest product found with no other bond of the gas parted is another form of CHF₂ (on 1 P) + F (on 1 Ga).", "r²SCAN+rVV10": -1.21, "HSE06-D3(BJ)": -1.06, "rev-vdW-DF2": -1.07, "RPBE": -0.48, "ωB97M-V": -1.21}, {"member": "bare Ge(100), with buckled dimers (p(2×2))", "note": "Its own record lists a doubt. Its path ends as CHF₂ (on 1 Ge) + F (on 1 Ge). It's to the lowest product found, which is at another bond or site than the path. The lowest product found with no other bond of the gas parted is another form of CHF₂ (on 1 Ge) + F (on 1 Ge).", "r²SCAN+rVV10": -1.56, "HSE06-D3(BJ)": -1.41, "rev-vdW-DF2": -1.27, "RPBE": -0.94}, {"member": "bare InP(110)", "note": "Its path ends as CHF₂ (on 1 P) + F (on 1 In). It's to the lowest product found, which is at another bond or site than the path. The path's own is -0.82 eV in r²SCAN+rVV10. The lowest product found with no other bond of the gas parted is another form of CHF₂ (on 1 P) + F (on 1 In).", "r²SCAN+rVV10": -0.92, "HSE06-D3(BJ)": -0.79, "rev-vdW-DF2": -0.83, "RPBE": -0.34, "ωB97M-V": -0.95}, {"member": "bare Ir(111)", "note": "Its own record lists a doubt. Its path ends as CHF₂ (on 1 Ir) + F (on 1 Ir). It's to the lowest product found, which is at another bond or site than the path. The path's own is -0.17 eV in r²SCAN+rVV10. The lowest product found with no other bond of the gas parted is another form of CHF₂ (on 1 Ir) + F (on 1 Ir).", "rev-vdW-DF2": -0.14, "RPBE": 0.61}, {"member": "bare IrO₂(110)", "note": "Its own record lists a doubt. Its path ends as CHF (on 1 O) + 2 F (each on 1 Ir). That has reacted further, for -2.69 eV in r²SCAN+rVV10, and the value is to the lowest product found that hasn't. The lowest product found with no other bond of the gas parted is CHF₂ (on 1 Ir and 1 O) + F (on 1 Ir).", "r²SCAN+rVV10": -2.67, "rev-vdW-DF2": -2.18, "RPBE": -1.24}, {"member": "bare Mo(110)", "note": "Its path ends as CHF₂ (on 3 Mo) + F (on 3 Mo).", "r²SCAN+rVV10": -2.07, "rev-vdW-DF2": -1.77, "RPBE": -0.84}, {"member": "bare Nb(110)", "note": "Its own record lists a doubt. Its path ends as CHF (on 4 Nb) + 2 F (each on 3 Nb). That has reacted further, for -5.40 eV in r²SCAN+rVV10, and the value is to the lowest product found that hasn't. The lowest product found with no other bond of the gas parted is CHF₂ (on 3 Nb) + F (on 3 Nb).", "r²SCAN+rVV10": -2.95, "rev-vdW-DF2": -2.49, "RPBE": -1.58}, {"member": "bare Ni(111)", "note": "Its path ends as CHF₂ (on 1 Ni) + F (on 3 Ni). It's to the lowest product found, which is at another bond or site than the path. The path's own is -0.58 eV in r²SCAN+rVV10. The lowest product found with no other bond of the gas parted is another form of CHF₂ (on 1 Ni) + F (on 3 Ni).", "r²SCAN+rVV10": -0.74, "rev-vdW-DF2": -0.11, "RPBE": 0.73}, {"member": "bare NiAl(110)", "note": "Its own record lists a doubt. Its path ends as CHF (on 1 Ni) + 2 F (each on 1 Al). The lowest product found with no other bond of the gas parted is CHF₂ (on 2 Al and 1 Ni) + F (on 1 Al).", "r²SCAN+rVV10": -1.15, "rev-vdW-DF2": -1.01, "RPBE": -0.17}, {"member": "bare NiO(100)", "note": "Its own record lists a doubt. One of its states has partly filled levels, and so no true spin state. Its path ends as CHF₂ (near the surface, with no covalent bond to it) + F (on 1 Ni). It's to the lowest product found, which is at another bond or site than the path. The lowest product found with no other bond of the gas parted is CHF₂ (on 1 O) + F (on 1 Ni).", "r²SCAN+rVV10": -0.59, "HSE06-D3(BJ)": -0.34, "rev-vdW-DF2": -0.41, "RPBE": 0.37}, {"member": "bare NiSi(010), in the setting Pnma, whose b is the shortest axis", "note": "Its own record lists a doubt. Its path ends as CHF₂ (on 1 Si) + F (on 1 Si). It's to the lowest product found. The path's own is -2.50 eV in r²SCAN+rVV10. The lowest product found with no other bond of the gas parted is another form of CHF₂ (on 1 Si) + F (on 1 Si).", "r²SCAN+rVV10": -2.6, "rev-vdW-DF2": -2.28, "RPBE": -1.72}, {"member": "bare Pd(111)", "note": "Its own record lists a doubt. Its path ends as CHF₂ (on 1 Pd) + F (on 3 Pd). It's to the lowest product found, which is at another bond or site than the path. The path's own is +0.21 eV in r²SCAN+rVV10. The lowest product found with no other bond of the gas parted is another form of CHF₂ (on 1 Pd) + F (on 3 Pd).", "r²SCAN+rVV10": -0.03, "rev-vdW-DF2": 0.31, "RPBE": 1.12}, {"member": "bare Pt(111)", "note": "Its own record lists a doubt. Its path ends as CHF₂ (on 1 Pt) + F (on 1 Pt). It's to the lowest product found, which is at another bond or site than the path. The path's own is +0.13 eV in r²SCAN+rVV10. The lowest product found with no other bond of the gas parted is another form of CHF₂ (on 1 Pt) + F (on 1 Pt).", "r²SCAN+rVV10": -0.03, "rev-vdW-DF2": 0.21, "RPBE": 0.91}, {"member": "bare Re(0001)", "note": "Its own record lists a doubt. Its path ends as CHF₂ (on 3 Re) + F (on 1 Re). It's to the lowest product found, which is at another bond or site than the path. The path's own is -0.72 eV in r²SCAN+rVV10. r²SCAN+rVV10 chose that product, and in RPBE the record's other one is lower. The lowest product found with no other bond of the gas parted is CHF₂ (on 3 Re) + F (on 3 Re).", "r²SCAN+rVV10": -1.01, "rev-vdW-DF2": -0.62, "RPBE": 0.34}, {"member": "bare Rh(111)", "note": "Its own record lists a doubt. Its path ends as CHF₂ (on 1 Rh) + F (on 1 Rh). It's to the lowest product found, which is at another bond or site than the path. The path's own is -0.35 eV in r²SCAN+rVV10. The lowest product found with no other bond of the gas parted is CHF₂ (on 1 Rh) + F (on 3 Rh).", "r²SCAN+rVV10": -0.51, "rev-vdW-DF2": -0.21, "RPBE": 0.6}, {"member": "bare Ru(0001)", "note": "Its own record lists a doubt. Its path ends as CHF₂ (on 2 Ru) + F (on 1 Ru). It's to the lowest product found, which is at another bond or site than the path. The path's own is -0.80 eV in r²SCAN+rVV10. The lowest product found with no other bond of the gas parted is CHF₂ (on 2 Ru) + F (on 3 Ru).", "r²SCAN+rVV10": -0.99, "rev-vdW-DF2": -0.7, "RPBE": 0.18}, {"member": "bare Ru(10-10)", "note": "Its own record lists a doubt. Its path ends as CHF₂ (near the surface, with no covalent bond to it) + F (on 1 Ru). It's to the lowest product found, which is at another bond or site than the path. The path's own is +0.67 eV in r²SCAN+rVV10. The lowest product found with no other bond of the gas parted is CHF₂ (on 2 Ru) + F (on 2 Ru).", "r²SCAN+rVV10": -1.31, "rev-vdW-DF2": -1.15, "RPBE": -0.45}, {"member": "bare RuAl(110)", "note": "Its own record lists a doubt. Its path ends as CHF₂ (on 2 Ru) + F (on 1 Al and 1 Ru). It's to the lowest product found, which is at another bond or site than the path. The lowest product found with no other bond of the gas parted is CHF₂ (on 2 Ru) + F (on 1 Al).", "r²SCAN+rVV10": -1.33, "rev-vdW-DF2": -1.09, "RPBE": -0.25}, {"member": "bare RuO₂(110)", "note": "Its own record lists a doubt. Its path ends as CHF₂ (on 1 O and 1 Ru) + F (on 1 Ru). It's to the lowest product found, which is at another bond or site than the path. The path's own is -2.09 eV in r²SCAN+rVV10. The lowest product found with no other bond of the gas parted is another form of CHF₂ (on 1 O and 1 Ru) + F (on 1 Ru).", "r²SCAN+rVV10": -2.13, "rev-vdW-DF2": -1.77, "RPBE": -0.84}, {"member": "bare Si(100), with buckled dimers (p(2×2))", "note": "Its own record lists a doubt. Its path ends as CHF₂ (on 1 Si) + F (on 1 Si). It's to the lowest product found, which is at another bond or site than the path. The path's own is -2.68 eV in r²SCAN+rVV10. The lowest product found with no other bond of the gas parted is another form of CHF₂ (on 1 Si) + F (on 1 Si).", "r²SCAN+rVV10": -3.05, "HSE06-D3(BJ)": -2.87, "rev-vdW-DF2": -2.83, "RPBE": -2.4}, {"member": "bare Si(111), with adatoms and rest atoms (2×2)", "note": "Its own record lists a doubt. Its path ends as CF₂ (on 2 Si) + F (on 1 Si) + H (on 1 Si), with the surface's Si69–Si74 parted. It's to the lowest product found, which is at another bond or site than the path. The path's own is -2.89 eV in r²SCAN+rVV10. The lowest product found with no other bond of the gas parted is CHF₂ (on 1 Si) + F (on 1 Si).", "r²SCAN+rVV10": -2.95, "HSE06-D3(BJ)": -2.9, "rev-vdW-DF2": -2.73, "RPBE": -2.31}, {"member": "bare Ta(110)", "note": "It ends as CHF₂ (on 3 Ta) + F (on 3 Ta). At another site the product's fragments didn't hold, but parted further as DFT relaxed them, for a reaction energy of -8.82 eV in r²SCAN+rVV10.", "r²SCAN+rVV10": -3.01, "rev-vdW-DF2": -2.44, "RPBE": -1.53}, {"member": "bare Ti(0001)", "note": "Its own record lists a doubt. Its path ends as CHF (on 3 Ti) + 2 F (each on 3 Ti). That has reacted further, for -6.89 eV in r²SCAN+rVV10, and the value is to the lowest product found that hasn't. The lowest product found with no other bond of the gas parted is CHF₂ (on 3 Ti) + F (on 3 Ti). At another site the product's fragments didn't hold, but parted further as DFT relaxed them, for a reaction energy of -10.64 eV in r²SCAN+rVV10.", "r²SCAN+rVV10": -3.81, "rev-vdW-DF2": -3.83, "RPBE": -2.74}, {"member": "bare TiC(100)", "note": "Its path ends as CHF₂ (on 2 Ti) + F (on 1 Ti). It's to the lowest product found, which is at another bond or site than the path. The path's own is +0.69 eV in r²SCAN+rVV10. The lowest product found with no other bond of the gas parted is CHF₂ (on 1 C and 2 Ti) + F (on 1 Ti).", "r²SCAN+rVV10": -1.52, "rev-vdW-DF2": -1.3, "RPBE": -0.36}, {"member": "bare TiN(100)", "note": "Its own record lists a doubt. Its path ends as CHF₂ (on 2 Ti) + F (on 1 Ti). It's to the lowest product found, which is at another bond or site than the path. The path's own is -2.24 eV in r²SCAN+rVV10. The lowest product found with no other bond of the gas parted is another form of CHF₂ (on 2 Ti) + F (on 1 Ti).", "r²SCAN+rVV10": -2.34, "rev-vdW-DF2": -1.94, "RPBE": -1.3}, {"member": "bare TiN(111), ending in Ti", "note": "Its own record lists a doubt. Its path ends as CHF₂ (on 3 Ti) + F (on 3 Ti). It's to the lowest product found, which is at another bond or site than the path. The path's own is -3.70 eV in r²SCAN+rVV10. The lowest product found with no other bond of the gas parted is another form of CHF₂ (on 3 Ti) + F (on 3 Ti).", "r²SCAN+rVV10": -3.89, "rev-vdW-DF2": -3.77, "RPBE": -2.62}, {"member": "bare WC(0001), ending in W", "note": "Its path ends as CHF₂ (on 3 W) + F (on 3 W).", "r²SCAN+rVV10": -2.03, "rev-vdW-DF2": -1.68, "RPBE": -0.6}, {"member": "bare ZrN(100)", "note": "Its own record lists a doubt. Its path ends as CHF₂ (on 2 Zr) + F (on 1 Zr). It's to the lowest product found, which is at another bond or site than the path. The path's own is -3.38 eV in r²SCAN+rVV10. The lowest product found with no other bond of the gas parted is another form of CHF₂ (on 2 Zr) + F (on 1 Zr).", "r²SCAN+rVV10": -3.48, "rev-vdW-DF2": -3.03, "RPBE": -2.48}, {"member": "bare amorphous HfO₂", "note": "Its own record lists a doubt. At its highest saddle the molecule is also losing an H, so that isn't the saddle of the named bond's plain splitting. Its path ends as CF₂ (near the surface, with no covalent bond to it) + F (on 1 Hf) + H (on 1 O). It's to the lowest product found, which is at another bond or site than the path. The path's own is -0.56 eV in r²SCAN+rVV10. The lowest product found with no other bond of the gas parted is CHF₂ (on 1 Hf and 1 O) + F (on 1 Hf).", "r²SCAN+rVV10": -3.07, "HSE06-D3(BJ)": -2.97, "rev-vdW-DF2": -2.75, "RPBE": -2.02, "ωB97M-V": -3.11}, {"member": "bare amorphous InGaZnO₄", "note": "Its own record lists a doubt. Its path ends as CHF₂ (on 1 O) + F (on 1 Ga), with the surface's Zn62–O66, O72–Zn73 and O80–Ga81 formed, and Zn62–O80 and O79–Ga81 parted. It's to the lowest product found, which is at another bond or site than the path. The path's own is -1.51 eV in r²SCAN+rVV10. The lowest product also has O66–Ga81 parted, which its energy includes. The lowest product found with no other bond of the gas parted is CHF₂ (on 1 O and 1 Zn) + F (on 1 Ga).", "r²SCAN+rVV10": -2.29, "HSE06-D3(BJ)": -2.1, "rev-vdW-DF2": -1.9, "RPBE": -1.33, "ωB97M-V": -2.25}, {"member": "bare anatase TiO₂(001)", "note": "Its own record lists a doubt. Its path starts after some of the surface's atoms have changed their bonds, whose barrier wasn't calculated. At its highest saddle the molecule is also losing an H, so that isn't the saddle of the named bond's plain splitting. Its path ends as CF₂ (near the surface, with no covalent bond to it) + F (on 1 Ti) + H (on 1 O), with the surface's Ti91–O101 parted. It's to the lowest product found, which is at another bond or site than the path. The path's own is -0.10 eV in r²SCAN+rVV10. The lowest product also has Ti91–O101 parted, which its energy includes. The lowest product found with no other bond of the gas parted is CHF₂ (on 1 O and 1 Ti) + F (on 1 Ti). At another site the product's fragments didn't hold, but parted further as DFT relaxed them, for a reaction energy of -3.52 eV in r²SCAN+rVV10.", "r²SCAN+rVV10": -2.65, "HSE06-D3(BJ)": -2.54, "rev-vdW-DF2": -2.32, "RPBE": -1.73, "ωB97M-V": -2.55}, {"member": "bare anatase TiO₂(101)", "note": "Its path ends as CHF₂ (on 1 O and 1 Ti) + F (on 1 Ti). It's to the lowest product found, which is at another bond or site than the path. The lowest product found with no other bond of the gas parted is CHF₂ (on 1 O) + F (on 1 Ti).", "r²SCAN+rVV10": -1.5, "HSE06-D3(BJ)": -1.37, "rev-vdW-DF2": -1.27, "RPBE": -0.56, "ωB97M-V": -1.48}, {"member": "bare monoclinic HfO₂(-111)", "note": "Its own record lists a doubt. At its highest saddle the molecule is also losing an H, so that isn't the saddle of the named bond's plain splitting. Its path ends as CF₂ (near the surface, with no covalent bond to it) + F (on 1 Hf) + H (on 1 O). It's to the lowest product found, which is at another bond or site than the path. The path's own is +0.21 eV in r²SCAN+rVV10. The lowest product found with no other bond of the gas parted is CHF₂ (on 1 Hf and 1 O) + F (on 1 Hf).", "r²SCAN+rVV10": -2.59, "HSE06-D3(BJ)": -2.41, "rev-vdW-DF2": -2.27, "RPBE": -1.43, "ωB97M-V": -2.59}, {"member": "bare monoclinic HfO₂(001)", "note": "At its highest saddle the molecule is also losing an H, so that isn't the saddle of the named bond's plain splitting. Its path ends as CHF₂ (on 1 Hf and 1 O) + F (on 2 Hf). It's to the lowest product found, which is at another bond or site than the path. The path's own is -3.31 eV in r²SCAN+rVV10. The lowest product also has Hf87–O92 formed, and Hf85–O92 parted, which its energy includes. The lowest product found with no other bond of the gas parted is another form of CHF₂ (on 1 Hf and 1 O) + F (on 2 Hf).", "r²SCAN+rVV10": -3.57, "HSE06-D3(BJ)": -3.34, "rev-vdW-DF2": -3.04, "RPBE": -2.04, "ωB97M-V": -3.54}, {"member": "bare monoclinic WO₃(001)", "note": "Its own record lists a doubt. Its path ends as CHF₂ (on 1 O) + F (on 1 W). It's to the lowest product found, which is at another bond or site than the path. The path's own is -0.52 eV in r²SCAN+rVV10. r²SCAN+rVV10 chose that product, and in RPBE the record's other one is lower. The lowest product found with no other bond of the gas parted is CHF₂ (on 1 O and 1 W) + F (on 1 W).", "r²SCAN+rVV10": -0.79, "HSE06-D3(BJ)": -0.18, "rev-vdW-DF2": -0.49, "RPBE": 0.75, "ωB97M-V": -0.62}, {"member": "bare monoclinic ZrO₂(-111)", "note": "It ends as CHF₂ (on 1 O and 1 Zr) + F (on 2 Zr). It's to the lowest product found. The first search's product gives -2.46 eV in r²SCAN+rVV10. The lowest product found with no other bond of the gas parted is CHF₂ (on 1 O and 1 Zr) + F (on 3 Zr).", "r²SCAN+rVV10": -2.62, "HSE06-D3(BJ)": -2.32, "rev-vdW-DF2": -2.27, "RPBE": -1.23, "ωB97M-V": -2.67}, {"member": "bare monoclinic ZrO₂(001)", "note": "Its own record lists a doubt. At its highest saddle the molecule is also losing an H, so that isn't the saddle of the named bond's plain splitting. Its path ends as CF₂ (near the surface, with no covalent bond to it) + F (on 2 Zr) + H (on 1 O). It's to the lowest product found, which is at another bond or site than the path. The path's own is -0.37 eV in r²SCAN+rVV10. The lowest product also has Zr87–O92 formed, and Zr85–O92 parted, which its energy includes. The lowest product found with no other bond of the gas parted is CHF₂ (on 1 O and 1 Zr) + F (on 2 Zr).", "r²SCAN+rVV10": -3.45, "HSE06-D3(BJ)": -3.33, "rev-vdW-DF2": -3.02, "RPBE": -2.0, "ωB97M-V": -3.53}, {"member": "bare rutile TiO₂(110)", "note": "Its own record lists a doubt. It ends as CHF₂ (on 1 O and 1 Ti) + F (on 1 Ti).", "r²SCAN+rVV10": -1.88, "HSE06-D3(BJ)": -1.68, "rev-vdW-DF2": -1.64, "RPBE": -0.74, "ωB97M-V": -1.89}, {"member": "bare tetragonal SrTiO₃(001), SrO-ended", "note": "Its own record lists a doubt. It ends as CHF₂ (on 1 O and 2 Sr) + F (on 4 Sr and 1 Ti), with the surface's Ti57–O89, Sr81–O89 and Sr86–O89 parted, where F99 has taken O89's site, where C97–F100 is stretched by over a fifth. That has reacted further, for -3.21 eV in r²SCAN+rVV10, and the value is to the lowest product found that hasn't. The lowest product also has Ti57–O89 parted, which its energy includes. The lowest product found with no other bond of the gas parted, no halogen in an anion's site and no new bond between anions is CHF₂ (on 1 O and 2 Sr) + F (on 2 Sr).", "r²SCAN+rVV10": -2.89, "HSE06-D3(BJ)": -2.82, "rev-vdW-DF2": -2.76, "RPBE": -2.48, "ωB97M-V": -2.88}, {"member": "bare tetragonal SrTiO₃(001), TiO₂-ended", "note": "Its own record lists a doubt. Its path ends as CHF₂ (on 1 O and 1 Ti) + F (on 1 Ti). It's to the lowest product found, which is at another bond or site than the path. The lowest product found with no other bond of the gas parted is another form of CHF₂ (on 1 O and 1 Ti) + F (on 1 Ti).", "r²SCAN+rVV10": -2.45, "HSE06-D3(BJ)": -2.37, "rev-vdW-DF2": -2.15, "RPBE": -1.39, "ωB97M-V": -2.56}, {"member": "bare tetragonal W₂N(001), of the β-Mo₂N type", "note": "Its own record lists a doubt. It ends as CHF₂ (on 2 W) + F (on 1 W).", "r²SCAN+rVV10": -3.29, "rev-vdW-DF2": -2.82, "RPBE": -2.09}, {"member": "bare zinc-blende ZnS(110)", "note": "Its path ends as CHF₂ (on 1 S) + F (on 1 Zn). It's to the lowest product found, which is at another bond or site than the path. The path's own is +0.34 eV in r²SCAN+rVV10. The lowest product found with no other bond of the gas parted is another form of CHF₂ (on 1 S) + F (on 1 Zn).", "r²SCAN+rVV10": 0.21, "rev-vdW-DF2": 0.23, "RPBE": 0.8, "ωB97M-V": 0.25}, {"member": "bare α-Al₂O₃(0001)", "note": "Its own record lists a doubt. At its highest saddle the molecule is also losing an H, so that isn't the saddle of the named bond's plain splitting. Its path ends as CF₂ (near the surface, with no covalent bond to it) + F (on 1 Al) + H (on 1 O). It's to the lowest product found, which is at another bond or site than the path. The path's own is -0.26 eV in r²SCAN+rVV10. The lowest product also has O89–Al138 and O97–Al138 formed, which its energy includes. The lowest product found with no other bond of the gas parted is CHF₂ (on 1 Al and 1 O) + F (on 1 Al). At another site the product's fragments didn't hold, but parted further as DFT relaxed them, for a reaction energy of -3.21 eV in r²SCAN+rVV10.", "r²SCAN+rVV10": -2.05, "HSE06-D3(BJ)": -1.9, "rev-vdW-DF2": -1.84, "RPBE": -1.17, "ωB97M-V": -2.0}, {"member": "bare β-Mo₂N(001)", "note": "Its own record lists a doubt. Its path ends as CHF₂ (on 2 Mo) + F (on 1 Mo). It's to the lowest product found, which is at another bond or site than the path. The path's own is -2.30 eV in r²SCAN+rVV10. The lowest product found with no other bond of the gas parted is CHF₂ (on 3 Mo) + F (on 1 Mo).", "r²SCAN+rVV10": -2.58, "rev-vdW-DF2": -2.19, "RPBE": -1.29}, {"member": "bare θ-TaN(0001), ending in Ta", "note": "Its own record lists a doubt. Its path ends as CF (on 3 Ta) + F (on 1 Ta) + F (on 3 Ta) + H (on 1 Ta), where that H hasn't left its own atom, but only leans on the surface. That has reacted further, for -5.43 eV in r²SCAN+rVV10, and the value is to the lowest product found that hasn't. The lowest product found with no other bond of the gas parted is CHF₂ (on 3 Ta) + F (on 3 Ta).", "r²SCAN+rVV10": -3.56, "rev-vdW-DF2": -2.97, "RPBE": -1.88}]}]}